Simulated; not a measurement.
{"formula": "KYW2O8", "space_group": "C2/c", "property": "Seebeck coefficient against doping and temperature", "of": {"carriers": "holes"}, "method": {"name": "Boltzmann equation at a constant relaxation time, on HSE06's bands with spin–orbit coupling, as our own script fitted them to its levels and r²SCAN's", "program": "The DFT code and BoltzTraP2 26.3.1", "known_error": "In our only tests with gaps over 1 eV in r²SCAN, on three oxides and TiCoSb, whose gaps reach 2.2 eV, it fell short of all 14 measured coefficients, typically by a third."}, "notes": ["BoltzTraP2 interpolated the bands from 178 k-points that symmetry leaves distinct, and misses further points near the edges by about 1 meV.", "Each mass is that of one parabolic band with as many holes and the same conductivity or Seebeck coefficient.", "The values without an axis are for grains of all orientations side by side. In so low a symmetry the axes are the conductivity's principal ones, which are found anew at each doping and temperature.", "While one sign of carrier conducts, the coefficient depends on how the relaxation time changes with energy, and not on its length. The second set of values has scattering in proportion to the density of states, which in doped crystals missed measurements by more, nearly always falling short, and sometimes had the wrong sign.", "Doping only moves the Fermi level in the static crystal's bands, which is crude at 10²¹ per cm³. Phonon drag and polarons are left out, and whether the crystal can be so doped or so heated isn't calculated.", "The remaining notes are on the crystal's structure and ground state.", "In a wide-gap oxide of Ti, V, Nb, Ta, Mo or W, the gap in r²SCAN is typically 0 to 15% below the measured edge of absorption, by our tests."], "caution": "Some of these results are doubtful; see the notes after them.", "structure": {"cell": {"a": 10.662, "b": 10.365, "c": 7.551, "beta": 130.82}, "sites": [["K", "4e", 0, 0.2009, 0.25], ["Y", "4e", 0, 0.7722, 0.25], ["W", "8f", 0.1966, 0.5007, 0.736], ["O", "8f", 0.0236, 0.3919, 0.9707], ["O", "8f", 0.126, 0.0812, 0.6881], ["O", "8f", 0.1912, 0.4245, 0.4435], ["O", "8f", 0.2253, 0.1573, 0.126]], "relaxed_in": "r²SCAN", "starting_structure": "a calculated one from the Materials Project"}, "values": {"net_doping_per_cm3": [1e+18, 1e+19, 1e+20, 1e+21], "seebeck_coefficient_microvolt_per_K": {"300 K": [743, 544, 346, 149], "600 K": [800, 602, 403, 206], "900 K": [839, 641, 443, 246]}, "seebeck_coefficient_with_scattering_by_density_of_states_microvolt_per_K": {"300 K": [715, 517, 319, 130], "600 K": [776, 578, 379, 181], "900 K": [813, 615, 416, 218]}, "seebeck_coefficient_by_axis_microvolt_per_K": {"best conducting": {"300 K": [750, 551, 353, 157], "600 K": [802, 604, 405, 206], "900 K": [836, 638, 440, 241]}, "second": {"300 K": [730, 531, 332, 129], "600 K": [781, 583, 384, 186], "900 K": [823, 625, 426, 229]}, "third": {"300 K": [765, 567, 371, 193], "600 K": [863, 665, 467, 272], "900 K": [901, 702, 504, 306]}}, "conductivity_over_relaxation_time_1e18_per_ohm_m_s": {"300 K": [0.0056, 0.056, 0.55, 5.0], "600 K": [0.0038, 0.038, 0.38, 3.5], "900 K": [0.0028, 0.028, 0.28, 2.6]}, "conductivity_over_relaxation_time_by_axis_1e18_per_ohm_m_s": {"best conducting": {"300 K": [0.0093, 0.093, 0.93, 8.7], "600 K": [0.0067, 0.067, 0.66, 6.2], "900 K": [0.0048, 0.048, 0.48, 4.5]}, "second": {"300 K": [0.0065, 0.065, 0.64, 5.4], "600 K": [0.0039, 0.039, 0.38, 3.4], "900 K": [0.0026, 0.026, 0.26, 2.3]}, "third": {"300 K": [0.00096, 0.0096, 0.095, 0.9], "600 K": [0.00096, 0.0096, 0.096, 0.97], "900 K": [0.00094, 0.0094, 0.094, 0.94]}}, "fermi_level_below_the_valence_band_top_eV": {"300 K": [-0.17, -0.11, -0.05, 0.02], "600 K": [-0.39, -0.27, -0.15, -0.02], "900 K": [-0.63, -0.45, -0.27, -0.09]}, "conductivity_mass_in_electron_masses": {"300 K": [5.0, 5.0, 5.1, 5.6], "600 K": [7.3, 7.3, 7.4, 8.0], "900 K": [10, 10, 10, 11]}, "seebeck_mass_in_electron_masses": {"300 K": [6.9, 6.9, 6.8, 6.1], "600 K": [5.4, 5.4, 5.3, 5.0], "900 K": [4.9, 4.9, 4.8, 4.7]}, "highest_power_factor_over_relaxation_time_1e10_W_per_m_K2_s": {"300 K": 12, "600 K": 15, "900 K": 16}, "doping_at_that_power_factor_per_cm3": {"300 K": 7e+20, "600 K": 1e+21, "900 K": 1e+21}, "seebeck_coefficient_at_that_power_factor_microvolt_per_K": {"300 K": 185, "600 K": 206, "900 K": 246}, "gap_of_these_bands_eV": 5.15}, "ground_state": {"method": "r²SCAN", "program": "dft", "energy_above_hull_meV_per_atom": 0, "magnetic_order": "none"}, "notes_on_the_results": {"notes": ["The holes are so heavy that they may hop rather than move in bands, which the calculation assumes.", "The bands are r²SCAN's, corrected by a fit to HSE06's own levels at 37 k-points. Near the edges the fit misses a point that is left out of it by about 3 meV, on average.", "The bands have a gap of 5.15 eV, against a gap of 4.09 eV in r²SCAN with spin–orbit coupling.", "Within 0.3 eV of their top, the valence bands have maxima at the zone-boundary point k = (0, 1, 0) (one valley), at Γ (one valley, 0.13 eV lower), at the zone-boundary point k = (0, 1, 0) (one valley, 0.17 eV lower), at a point near k = (0.02, 0.25, 0) (2 valleys, 0.18 eV lower) and further off at other points. Here k is in the reciprocal axes of the conventional cell. Valleys with a barrier of under 15 meV between them count as one.", "The highest power factor is sought among the dopings of 10¹⁷ to 10²¹ per cm³ that give the coefficient the carriers' own sign, and leave the Fermi level within 0.5 eV of the gap. At 600 and 900 K it is still rising at one of those limits.", "The remaining notes are on the crystal's structure and ground state.", "Learned potentials relaxed some other structures of this formula and put them higher, and DFT didn't calculate them, so one may still be lower."]}, "run_times": {"this_property": ["r²SCAN+SOC single point with band energies, 6 runs (24 atoms, 3×3×3 k-mesh): from 16 s (bands at 12 k-points) to 70 s (bands at 39 k-points) on 16 vCPUs, summing to 3.8 min.", "Gaussian-process model of a hybrid's correction to the bands, 3 runs: 1 to 2 s each on 4 vCPUs (AMD EPYC), summing to 5 s.", "HSE06+SOC single point with band energies, 4 runs (24 atoms, 16 k-points, light settings): from 70 s (bands at 6 k-points) to 79 s (bands at 9 k-points) on 32 vCPUs (AMD EPYC), summing to 5.0 min.", "BoltzTraP2, band interpolation and Boltzmann transport (24 atoms, 27 bands, 178 irreducible k-points): 6 s on 4 vCPUs (AMD EPYC).", "BoltzTraP2, band interpolation and search for valleys (24 atoms, 27 bands, 178 irreducible k-points): 2 s on 4 vCPUs (AMD EPYC).", "Together these used 3.7 vCPU-hours."]}}